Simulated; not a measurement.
{"formula": "Cu3Ag2Zn4", "space_group": "C2/m", "property": "relaxed structure and formation energy", "method": {"name": "r²SCAN", "program": "dft", "known_error": "On alloys and other crystals with few anions or none in our tests, it missed measured formation enthalpies by 0.05 eV per atom and volumes by 1.5% on average. Its competing phases and elements may have used any of our builds. Put on one zero, their energies agreed within 0.13 meV per atom in nine of ten, but about one magnetic run in fifty ended in another state."}, "notes": ["A learned potential took the relaxation's first steps, and DFT finished it. No distortion of lower symmetry was looked for, except any that an order of spins or orbitals brings, so the crystal may be unstable against one.", "The hull is built from a list of measured and predicted phases of these elements, in the same method. Most of those were relaxed by a learned potential and then loosely by DFT, which in a few left the potential's cell as it was.", "In our tests the cohesive energies of 22 transition metals missed by 0.4 eV per atom on average, and a compound carries its elements' errors in proportion.", "The states at the Fermi level are averaged over about 0.1 eV.", "A label such as Cu1 counts that element's sites, in the structure's order.", "The formation energy is relative to fcc Cu, fcc Ag and hcp Zn.", "Our list of phases has no other structure of this formula, so none was compared."], "structure": {"cell": {"a": 8.314, "b": 3.835, "c": 8.079, "beta": 106.18}, "sites": [["Cu", "2a", 0, 0, 0], ["Cu", "4i", 0.3399, 0, 0.4443], ["Ag", "4i", 0.3296, 0, 0.776], ["Zn", "4i", 0.0102, 0, 0.3451], ["Zn", "4i", 0.3368, 0, 0.1119]], "relaxed_in": "r²SCAN", "before_relaxation": {"source": "a calculated one from the Alexandria database", "space_group": "C2/m", "cell": {"a": 8.569, "b": 3.792, "c": 8.327, "beta": 106.44}, "sites": [["Cu", "2a", 0, 0, 0], ["Cu", "4i", 0.3393, 0, 0.4464], ["Ag", "4i", 0.3296, 0, 0.7764], ["Zn", "4i", 0.0083, 0, 0.3456], ["Zn", "4i", 0.3386, 0, 0.1115]]}}, "values": {"formation_energy_eV_per_atom": -0.024, "energy_above_hull_meV_per_atom": 69, "cohesive_energy_eV_per_atom": 2.61, "band_gap_eV": 0.0, "states_at_fermi_level_per_eV_per_atom": 0.26, "unenhanced_sommerfeld_coefficient_mJ_per_K2_per_mol_of_atoms": 0.61, "density_g_per_cm3": 8.97, "volume_Å3_per_atom": 13.75, "magnetic_order": "none", "dimensions_of_bonding": 3, "is_polar": false, "nearest_neighbours_Å": {"Cu–Cu": 2.56, "Zn–Zn": 2.56, "Cu–Zn": 2.63, "Ag–Zn": 2.67}, "neighbours": {"Cu1": "8 Zn (4 at 2.65, 2 at 2.69 and 2 at 2.77 Å) and 4 Ag at 2.74 Å [cuboctahedron]", "Cu2": "3 Cu (1 at 2.56 and 2 at 2.73 Å), 6 Zn (1 at 2.63, 4 at 2.64 and 1 at 2.68 Å) and 3 Ag (1 at 2.71 and 2 at 2.73 Å) [cuboctahedron]", "Ag": "7 Zn (5 at 2.67, 1 at 2.70 and 1 at 2.72 Å) and 5 Cu (1 at 2.71, 2 at 2.73 and 2 at 2.74 Å) [cuboctahedron]", "Zn1": "3 Zn (1 at 2.56 and 2 at 2.79 Å), 6 Cu (1 at 2.63, 4 at 2.64 and 1 at 2.77 Å) and 3 Ag (2 at 2.67 and 1 at 2.72 Å) [cuboctahedron]", "Zn2": "4 Cu (2 at 2.65, 1 at 2.68 and 1 at 2.69 Å), 4 Ag (3 at 2.67 and 1 at 2.70 Å) and 4 Zn (2 at 2.75 and 2 at 2.79 Å) [cuboctahedron]"}, "shortest_distances_of_other_pairs_Å": {"Ag–Ag": 3.84}, "lowest_mixture_of_other_formulas": [{"formula": "Cu5Zn8", "space_group": "I-43m", "share_of_atoms": 0.684, "formation_energy_eV_per_atom": -0.126, "structure_is_from": "the Materials Project"}, {"formula": "Ag", "share_of_atoms": 0.222}, {"formula": "Cu3Zn", "space_group": "Pm-3m", "share_of_atoms": 0.094, "formation_energy_eV_per_atom": -0.076, "structure_is_by_analogy": true}], "energy_above_that_mixture_meV_per_atom": 69}, "notes_on_the_results": {"notes": ["No lower state came from starting with parallel spins."]}, "run_times": {"relaxation_and_ground_state": ["The learned potential PET-MAD, first guess at the structure, which DFT may not use (9 atoms): 10 s on 4 vCPUs (AMD EPYC).", "r²SCAN single point, 2 runs (9 atoms): 10 s (72 k-points, spin-polarised) and 13 s (288 k-points, light settings) on 4 vCPUs.", "r²SCAN single point, 3 runs (9 atoms): from 9 s (288 k-points, spin-polarised, light settings) to 11 s (768 k-points) on 16 vCPUs (AMD EPYC), summing to 30 s.", "r²SCAN relaxation, 2 runs (9 atoms): 17 s (300 k-points, 10 steps) and 29 s (768 k-points, 6 steps) on 16 vCPUs (AMD EPYC).", "r²SCAN single point with band energies (9 atoms, 384 k-points, bands at 533 k-points): 22 s on 16 vCPUs (AMD EPYC).", "Together these used 28 vCPU-minutes."]}}